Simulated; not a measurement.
{"formula": "BaCuAl2", "space_group": "R-3m", "property": "relaxed structure and formation energy", "method": {"name": "r²SCAN", "program": "dft", "known_error": "On alloys and other crystals with few anions or none in our tests, it missed measured formation enthalpies by 0.05 eV per atom and volumes by 1.5% on average. Its competing phases and elements may have used any of our builds. Put on one zero, their energies agreed within 0.13 meV per atom in nine of ten, but about one magnetic run in fifty ended in another state."}, "notes": ["A learned potential took the relaxation's first steps, and DFT finished it. No distortion of lower symmetry was looked for, except any that an order of spins or orbitals brings, so the crystal may be unstable against one.", "The hull is built from a list of measured and predicted phases of these elements, in the same method. Most of those were relaxed by a learned potential and then loosely by DFT, which in a few left the potential's cell as it was.", "In our tests the cohesive energies of 22 transition metals missed by 0.4 eV per atom on average, and a compound carries its elements' errors in proportion.", "The states at the Fermi level are averaged over about 0.1 eV.", "The formation energy is relative to bcc Ba, fcc Cu and fcc Al."], "caution": "Some of these results are doubtful; see the notes after them.", "values": {"formation_energy_eV_per_atom": -0.248, "energy_above_hull_meV_per_atom": 70, "cohesive_energy_eV_per_atom": 3.53, "band_gap_eV": 0.0, "states_at_fermi_level_per_eV_per_atom": 0.47, "unenhanced_sommerfeld_coefficient_mJ_per_K2_per_mol_of_atoms": 1.1, "density_g_per_cm3": 4.26, "volume_Å3_per_atom": 24.82, "magnetic_order": "ferromagnetic", "kind_of_order_is_decided_in_this_method": false, "net_moment_μB_per_formula_unit": 0.75, "dimensions_of_bonding": 3, "is_polar": false, "nearest_neighbours_Å": {"Cu–Al": 2.53, "Ba–Al": 3.58}, "neighbours": {"Ba": "8 Al (6 at 3.58 and 2 at 3.66 Å), 6 Cu at 3.98 Å and 6 Ba at 4.28 Å", "Cu": "6 Al at 2.53 Å and 6 Ba at 3.98 Å", "Al": "3 Cu at 2.53 Å, 3 Al at 2.70 Å and 4 Ba (3 at 3.58 and 1 at 3.66 Å)"}, "lowest_mixture_of_other_formulas": [{"formula": "BaCu2Al3", "space_group": "Cmcm", "share_of_atoms": 0.75, "formation_energy_eV_per_atom": -0.336, "structure_is_from": "OQMD"}, {"formula": "Ba4Al5", "space_group": "P6_3/mmc", "share_of_atoms": 0.225, "formation_energy_eV_per_atom": -0.292, "structure_is_from": "the Materials Project"}, {"formula": "Ba", "share_of_atoms": 0.025}], "energy_above_that_mixture_meV_per_atom": 69}, "structure": {"cell": {"a": 4.284, "c": 18.739}, "sites": [["Ba", "3a", 0, 0, 0], ["Cu", "3b", 0, 0, 0.5], ["Al", "6c", 0, 0, 0.1955]], "relaxed_in": "r²SCAN", "before_relaxation": {"source": "a calculated one from the Alexandria database", "space_group": "R-3m", "cell": {"a": 4.307, "c": 18.702}, "sites": [["Ba", "3a", 0, 0, 0], ["Cu", "3b", 0, 0, 0.5], ["Al", "6c", 0, 0, 0.1966]]}}, "notes_on_the_results": {"notes": ["A rougher run with slight opposed spins ended close enough in energy to parallel spins that those may not be the lowest, so the kind of order isn't decided.", "The crystal lies 70 meV per atom above another structure of this formula, one built by analogy with a form of MgCuAl₂, in space group Cmcm. That structure has a formation energy of −0.318 eV per atom and 23.7 Å³ per atom, and is listed with 8 atoms in its primitive cell. On its own mesh of k-points, that structure's gap is zero in r²SCAN.", "DFT often gives a metal weak moments that the real one lacks, so this one's may not be real."]}, "run_times": {"relaxation_and_ground_state": ["The learned potential PET-MAD, first guess at the structure, which DFT may not use (4 atoms): 11 s on 4 vCPUs (AMD EPYC).", "r²SCAN single point, 9 runs: from 7 s (4 atoms, 320 k-points, light settings) to 43 s (8 atoms, 160 k-points, spin-polarised, light settings) on 4 vCPUs (Intel Xeon), summing to 2.8 min.", "r²SCAN single point, 2 runs (spin-polarised, light settings): 14 s (8 atoms, 196 k-points) and 28 s (16 atoms, 128 k-points) on 16 vCPUs (Intel Xeon).", "r²SCAN relaxation (4 atoms, 392 k-points, spin-polarised, 4 steps): 19 s on 4 vCPUs (Intel Xeon).", "r²SCAN relaxation, 2 runs (4 atoms, 2,560 k-points, 5 steps): 15 s and 32 s (spin-polarised) on 16 vCPUs (Intel Xeon).", "r²SCAN single point with band energies (4 atoms, 2,560 k-points, bands at 276 k-points, spin-polarised): 19 s on 16 vCPUs (Intel Xeon).", "Together these used 42 vCPU-minutes."]}}